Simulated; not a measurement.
{"formula": "TiS5", "space_group": "Cmcm", "property": "Seebeck coefficient against doping and temperature", "of": {"carriers": "electrons"}, "method": {"name": "Boltzmann equation at a constant relaxation time, on HSE06's bands with spin–orbit coupling, as our own script fitted them to its levels and r²SCAN's", "program": "The DFT code and BoltzTraP2 26.3.1", "known_error": "In our tests on five undoped semimetals at 300 K, it had the wrong sign in two, and missed the measured coefficients by 8 to 79 μV/K, while it gave another, Fe₂VAl, a false gap of about 1 eV. In later tests with the DFT code on ScAs and WSi₂, whose bands overlap by over 1 eV, it had the right signs, and missed their small coefficients by up to 7 μV/K. In our tests on 16 doped crystals with gaps under 1 eV in r²SCAN, it missed 66 measured coefficients by 20 μV/K in the median, and nine in ten by under 70."}, "notes": ["BoltzTraP2 interpolated the bands from 524 k-points that symmetry leaves distinct, and misses further points near the edges by about 3 meV.", "Each mass is that of one parabolic band with as many electrons and the same conductivity or Seebeck coefficient. Those are of the electrons alone, and count the undoped crystal's own among them.", "While one sign of carrier conducts, the coefficient depends on how the relaxation time changes with energy, and not on its length. The second set of values has scattering in proportion to the density of states, which in doped crystals missed measurements by more, nearly always falling short, and sometimes had the wrong sign.", "Doping only moves the Fermi level in the static crystal's bands, which is crude at 10²¹ per cm³. Phonon drag and polarons are left out, and whether the crystal can be so doped or so heated isn't calculated."], "caution": "Some of these results are doubtful; see the notes after them.", "structure": {"cell": {"a": 3.345, "b": 12.825, "c": 11.354}, "sites": [["Ti", "4c", 0, 0.1802, 0.25], ["S", "4c", 0, 0.8197, 0.25], ["S", "8f", 0, 0.2794, 0.0581], ["S", "8f", 0, 0.436, 0.6595]], "relaxed_in": "r²SCAN+rVV10", "starting_structure": "a calculated one from the Open Quantum Materials Database"}, "values": {"net_doping_per_cm3": [1e+18, 1e+19, 1e+20, 1e+21], "seebeck_coefficient_microvolt_per_K": {"300 K": [-45, -136, -44, null], "600 K": [-16, -67, -92, null], "900 K": [-22, -45, -117, null]}, "seebeck_coefficient_with_scattering_by_density_of_states_microvolt_per_K": {"300 K": [-49, -96, -1, null], "600 K": [-5, -35, -29, null], "900 K": [5, -6, -40, null]}, "seebeck_coefficient_by_axis_microvolt_per_K": {"a": {"300 K": [-71, -139, -42, null], "600 K": [-51, -94, -95, null], "900 K": [-61, -82, -129, null]}, "b": {"300 K": [-52, -66, -31, null], "600 K": [-38, -61, -128, null], "900 K": [-116, -137, -241, null]}, "c": {"300 K": [-6, -131, -47, null], "600 K": [31, -28, -87, null], "900 K": [27, 5, -94, null]}}, "conductivity_over_relaxation_time_1e18_per_ohm_m_s": {"300 K": [2.5, 5.5, 26, null], "600 K": [7.7, 8.3, 25, null], "900 K": [13, 13, 24, null]}, "conductivity_over_relaxation_time_by_axis_1e18_per_ohm_m_s": {"a": {"300 K": [4.6, 11, 49, null], "600 K": [13, 15, 47, null], "900 K": [21, 23, 47, null]}, "b": {"300 K": [0.055, 0.095, 0.17, null], "600 K": [0.088, 0.096, 0.2, null], "900 K": [0.13, 0.14, 0.3, null]}, "c": {"300 K": [3.0, 5.9, 29, null], "600 K": [10, 10, 27, null], "900 K": [17, 17, 26, null]}}, "undoped_seebeck_coefficient_microvolt_per_K": {"300 K": -3, "600 K": -9, "900 K": -20}, "undoped_seebeck_coefficient_with_scattering_by_density_of_states_microvolt_per_K": {"300 K": -19, "600 K": -2, "900 K": 7}, "undoped_seebeck_coefficient_by_axis_microvolt_per_K": {"a": {"300 K": -32, "600 K": -46, "900 K": -59}, "b": {"300 K": -34, "600 K": -35, "900 K": -113}, "c": {"300 K": 40, "600 K": 38, "900 K": 30}}, "undoped_conductivity_over_relaxation_time_1e18_per_ohm_m_s": {"300 K": 2.5, "600 K": 7.7, "900 K": 13}, "undoped_conductivity_over_relaxation_time_by_axis_1e18_per_ohm_m_s": {"a": {"300 K": 4.4, "600 K": 13, "900 K": 21}, "b": {"300 K": 0.052, "600 K": 0.088, "900 K": 0.13}, "c": {"300 K": 3.0, "600 K": 10, "900 K": 17}}, "undoped_carriers_of_each_sign_per_cm3": {"300 K": 2.2e+18, "600 K": 1e+19, "900 K": 2.3e+19}, "fermi_level_above_the_conduction_band_bottom_eV": {"300 K": [-0.02, 0.02, 0.17, null], "600 K": [-0.02, 0.0, 0.15, null], "900 K": [-0.03, -0.01, 0.12, null]}, "conductivity_mass_in_electron_masses": {"300 K": [0.049, 0.055, 0.11, null], "600 K": [0.076, 0.079, 0.11, null], "900 K": [0.1, 0.1, 0.13, null]}, "seebeck_mass_in_electron_masses": {"300 K": [0.31, 0.31, 0.32, null], "600 K": [0.32, 0.32, 0.37, null], "900 K": [0.36, 0.37, 0.41, null]}, "highest_power_factor_over_relaxation_time_1e10_W_per_m_K2_s": {"300 K": 11, "600 K": 24, "900 K": 42}, "doping_at_that_power_factor_per_cm3": {"300 K": 2e+19, "600 K": 3e+20, "900 K": 3e+20}, "seebeck_coefficient_at_that_power_factor_microvolt_per_K": {"300 K": -118, "600 K": -68, "900 K": -95}, "with_a_coefficient_of_at_least_100_microvolt_per_K": {"highest_power_factor_over_relaxation_time_1e10_W_per_m_K2_s": {"600 K": 20, "900 K": 42}, "doping_at_that_power_factor_per_cm3": {"600 K": 7e+19, "900 K": 2e+20}, "seebeck_coefficient_at_that_power_factor_microvolt_per_K": {"600 K": -100, "900 K": -100}}, "gap_of_these_bands_eV": 0.06}, "ground_state": {"method": "r²SCAN+rVV10", "program": "dft", "energy_above_hull_meV_per_atom": 103, "magnetic_order": "none"}, "notes_on_the_results": {"notes": ["The bands are r²SCAN's, corrected by a fit to HSE06's own levels at 82 k-points. Near the edges the fit misses a point that is left out of it by about 19 meV, on average.", "The bands have a gap of 0.06 eV, against a gap of 0.02 eV in r²SCAN with spin–orbit coupling. A narrow gap or an overlap can change much with the method, and these results with it. HSE06 was made self-consistent on a thin k-mesh, which can widen a narrow gap by about 0.05 eV.", "Within 0.3 eV of their bottom, the conduction bands have minima at a point near k = (0.03, 0.05, 0) (2 valleys) and at a point near k = (0.04, 0.5, 0) (4 valleys). Here k is in the reciprocal axes of the conventional cell. Near the conduction band's bottom the fit misses one of HSE06's own levels by 31 meV, so a valley there may be only the fit's, and the electrons' masses and coefficients may be well off. Valleys with a barrier of under 15 meV between them count as one.", "If the real crystal has a gap, even HSE06 may leave it too narrow or closed, since the structure was relaxed without one, which can move the bonds that set it.", "The undoped crystal's own electrons and holes change the coefficient by 10 μV/K or more up to 10¹⁹ per cm³ at 300 K, up to 10¹⁹ at 600 K and up to 10²⁰ at 900 K, and the second set's often at heavier doping and lower temperature too. Those values hang on the gap, and on giving electrons and holes the same relaxation time.", "The undoped values hang on the gap, and the coefficient above all on the assumption that electrons and holes have the same relaxation time. At 900 K the two sets disagree even in its sign, so the bands alone don't settle it.", "A null Seebeck coefficient at one doping is where the Fermi level would lie over 0.5 eV beyond the gap, which wasn't calculated.", "The values without an axis are for grains of all orientations side by side. It can conduct under 5% as well along b as it does at best, so the coefficient there is of little use, and a few carriers of the other sign can set it.", "The highest power factor is sought among the dopings of 10¹⁷ to 10²¹ per cm³ that give the coefficient the carriers' own sign, and leave the Fermi level within 0.5 eV of the gap. At 600 and 900 K its coefficient is under 100 μV/K in size, so the carriers' own conduction of heat would leave a poor thermoelectric.", "The remaining notes are on the crystal's structure and ground state.", "The ground state's bands, in r²SCAN+rVV10, touch or overlap only slightly, and that functional can close a real gap."]}, "run_times": {"this_property": ["r²SCAN single point, 2 runs (12 atoms): 8 s (48 k-points) and 15 s (180 k-points) on 4 vCPUs (AMD EPYC).", "r²SCAN single point with band energies, 3 runs (12 atoms, 96 k-points): from 10 s (bands at 131 k-points) to 15 s (bands at 573 k-points) on 16 vCPUs (AMD EPYC), summing to 35 s.", "r²SCAN single point with band energies, 3 runs (12 atoms, 96 k-points): from 16 s (bands at 27 k-points) to 17 s (bands at 43 k-points) on 4 vCPUs (AMD EPYC), summing to 49 s.", "r²SCAN+SOC single point with band energies, 10 runs (12 atoms, 80 k-points): from 8 s (bands at 4 k-points) to 38 s (bands at 134 k-points) on 16 vCPUs (AMD EPYC), summing to 3.7 min.", "Gaussian-process model of a hybrid's correction to the bands, 5 runs: 2 to 3 s each on 4 vCPUs (AMD EPYC), summing to 12 s.", "HSE06+SOC single point with band energies, 4 runs (12 atoms, 20 k-points, light settings): from 82 s (bands at 17 k-points) to 97 s (bands at 22 k-points) on 16 vCPUs (AMD EPYC), summing to 6.1 min.", "BoltzTraP2, band interpolation and Boltzmann transport (12 atoms, 6 bands, 524 irreducible k-points): 21 s on 4 vCPUs (AMD EPYC).", "BoltzTraP2, band interpolation and search for valleys (12 atoms, 6 bands, 524 irreducible k-points): 17 s on 4 vCPUs (AMD EPYC).", "Together these used 2.9 vCPU-hours."]}}